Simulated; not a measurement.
{"film": "amorphous InGaZnO₄ of low density (4.75 g/cm³)", "defect": "an added H₂ molecule", "series": "H₂ molecules in amorphous InGaZnO₄ of low density (4.75 g/cm³), from site to site", "method": "Plane-wave PAW DFT in our DFT code, at the one k-point (¼, ¼, ¼) and at the film's own fixed lattice. r²SCAN found the structures, with the middle of a smooth cutoff at 330 eV in the searches and then at 540 eV. HSE06, DD-PBE0 and HISS are single points at those structures, at 510 eV. DD-PBE0 has 1/ε∞ = 0.337 of exact exchange, by the film's calculated ε∞, and HISS is a double range-separated hybrid. An even number of electrons was relaxed without spin, and then tested for a lower magnetic state in r²SCAN, but in the hybrids only at saddles with a narrow gap. \"HSE06, relaxed\" is no single point, but has each structure converged again in HSE06. At each charge DFT relaxed starting structures about the site, and for a full shell that stayed there a learned potential proposed more. The lowest form at the site was taken, which needn't be the lowest in the cell. Where hops were searched, it then settled, step by step, into any lower minimum that it reaches with its electrons kept, either over less than 0.2 eV or, if that minimum is no hop away, by a way no higher than its lowest hop. Values are for the settled form unless they say otherwise. Only intact H₂ was searched, and a split pair may lie lower. Its turning is treated as a harmonic vibration, which is crude in a wide void. A formation energy has the Fermi level at the conduction edge, counts O from ½O₂ and H from ½H₂ at rest, and has Kumagai and Oba's correction for a charge's images. A level (q/q′) is the Fermi level at which those charges tie. Levels are counted from the same method's conduction edge in the perfect cell, with its atoms at rest, so a negative one is in the gap and a positive one in the band. That edge is at Γ, from a 2×2×2 mesh. Electrons that spread over more than a quarter of the atoms are the band's, and give no value. Atoms' shares and charges, lengths and harmonic wavenumbers are r²SCAN's. A free energy adds the ideal gas and three modes for each atom that comes or goes, and no other change in the film's vibrations or edges. To see whether the glass itself had relaxed, each full shell's form was undone, with any missing O put back in the best of up to 25 holes. A form one hop away wasn't, and may include such a gain. It's the end of one of the lowest few hops, and others may end lower. In, Ga and Zn count as bonded to O within 2.65, 2.35 and 2.5 Å, and to H within 2.45, 2.2 and 2.25. A bond to O is broken or made if it passes that by 0.15 Å on both sides. Coordinates are in Å from the O, the vacant site, the H or the middle of two H.", "film's_making": "The film is modelled by 8 cubic, periodic and stoichiometric cells of 168 atoms, with no surface and no hydrogen of their own. A learned potential cooled each from a melt, at 10 K/ps from 1,900 to 700 K, in a swollen box that it then released, which left it less dense, with wider voids. r²SCAN relaxed the cells to zero pressure, though a cube keeps a shear stress of about 1 GPa, and aged them: it put a vacancy (neutral, and +2) or a proton at each O, or a hydride beside each metal atom, relaxed, undid that and relaxed again, and kept any form that was over 0.04 eV lower with no O–O or metal–metal bond. A wider search can still find lower ones. A sputtered or ALD film isn't made so, and its structure may differ.", "known_errors": "At 34 sites r²SCAN's search was repeated with twice the effort and another seed. Of their 60 forms, 49 kept their energy within 0.05 eV. Seven came out lower, by up to 0.4 eV (about 30% of r²SCAN's gap), and four higher, by up to 0.75. Forms in five compositions were relaxed again in cells eight times as large, in r²SCAN at the lower cutoff and with no new search. Some bare vacancies then gave their electrons to the band, and fell by 0.4 to 1.5 eV (30% of r²SCAN's gap or more), so the small cell can hold forms that a film wouldn't. They were all three neutral ones whose filled level lay within 0.3 eV of the conduction edge, three of 13 from there to 0.7, and seven of nine at +1 within 0.6, but none of 13 deeper forms. With electrons kept at the defect, 39 levels moved by 0.05 eV (root mean square; 4% of that gap), and 81 formation energies by 0.06, but 20 others, in which more than five atoms move over 0.5 Å, by 0.18 (15%). At the same structures, 16 r²SCAN levels differed in VASP by 0.04 eV, and 40 formation energies by 0.07 (root mean squares; 3 and 5% of the gap). From each method's conduction edge, 29 levels lay on average 0.57 eV higher in r²SCAN than in the RPA with G₀W₀'s edge, and 0.40 higher in HSE06 (19 and 14% of G₀W₀'s gap). DD-PBE0's and HISS's differed from the RPA's by 2 and 5% of it (root mean squares), though their gaps are 17% wider.", "lab_check": "We found no measured energy of H₂ in such a film, so that is unchecked. In crystalline ZnO, r²SCAN's harmonic H–H stretch was 1.4% under the one that measured lines imply.", "cell": {"atoms": "In24 Ga24 Zn24 O96", "side_Å": 13.77, "film's_density_g/cm³": 4.75}, "site": "cell 5, site 95, an O that was chosen beside its cell's widest void", "cell's_gap_eV": {"r²SCAN": 1.6, "HSE06": 2.72, "DD-PBE0": 4.27, "HISS": 3.61, "HSE06, relaxed": 2.77}, "charges": [{"charge": "0", "starting_structures": "33, of which 13 went to another place or bonding", "hydrogen_is": "H₂", "hydrogen": [{"nearest_O_Å": 3.097, "other_H_Å": 0.749, "Bader_charge_e": 0.01}, {"nearest_O_Å": 2.926, "other_H_Å": 0.749, "Bader_charge_e": 0.0}], "from_the_chosen_site_Å": 3.77, "film's_change": {"furthest_move": "Zn by 0.10 Å"}, "atoms_within_3.5_Å_xyz": "H 0.14 0.17 -0.30; H -0.14 -0.17 0.30; Zn -1.70 -1.23 -1.29; O -2.73 -1.53 0.21; O -2.00 0.29 -2.53; O -0.75 -2.22 -2.55; In -1.88 2.27 -1.86", "H's_wavenumbers_cm⁻¹": [4306, 457, 281, 244, 116, 95], "formation_energy_eV": {"r²SCAN": -0.11, "HSE06": -0.08, "DD-PBE0": -0.08, "HISS": -0.09, "HSE06, relaxed": -0.08}, "a_lower_form_one_hop_away": {"hop": "from H₂ to one H on metal and a hydroxyl", "barrier_in_r²SCAN_eV": 0.37, "formation_energy_eV": {"r²SCAN": -0.69, "HSE06": -0.68, "DD-PBE0": -0.69, "HISS": -0.69, "HSE06, relaxed": -0.71}}, "to_add_for_a_free_energy_eV": {"for its H, against 0.05 bar of H₂": {"100 °C": 0.47, "250 °C": 0.64, "400 °C": 0.8}}}], "notes": ["At charge 0, it settled outside the places or the bonding that were searched, and the values are for where it went."], "note_on_the_runs": "A run of rough relaxations has up to four, with the time of all and the steps of the longest.", "run_times": ["rough r²SCAN relaxations of a search, in our DFT code, 11 runs (168 to 170 atoms): 48 to 740 s each on 8 vCPUs (AMD EPYC, Intel Xeon).", "relaxations with a learned potential, and not DFT (170 atoms): 7 s on one shared H100.", "rough r²SCAN relaxations of a search, in our DFT code (168 atoms): 156 s on 4 vCPUs (Intel Xeon).", "r²SCAN relaxation and single point, in our DFT code, 2 runs (168 to 170 atoms): 226 to 319 s each on 8 vCPUs (AMD EPYC).", "single points in HSE06, DD-PBE0, HISS, with the search for lower states, in our DFT code (170 atoms): 823 s on 16 vCPUs (AMD EPYC).", "HSE06 relaxation and single point, in our DFT code (170 atoms): 928 s on 16 vCPUs (AMD EPYC).", "r²SCAN force constants by finite differences, in our DFT code (170 atoms): 581 s on 8 vCPUs (Intel Xeon).", "the molecule H₂ in each method, in our DFT code (2 atoms): 55 s on one H200.", "single points in HSE06, DD-PBE0, HISS, with the search for lower states, in our DFT code (168 atoms): 49 s on one H200.", "HSE06 relaxation and single point, in our DFT code (168 atoms): 31 s on one H200.", "single points in r²SCAN, HSE06, DD-PBE0, HISS, with the search for lower states, in our DFT code (168 atoms): 198 s on one H200.", "single points in HSE06, with the search for lower states, in our DFT code (168 atoms): 40 s on one H200."]}